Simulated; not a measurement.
{"formula": "Ra2MnPaO6", "space_group": "I4/mmm", "property": "altermagnetism and spin splitting", "method": {"name": "r²SCAN+U (U = 1.7 eV on Mn)", "program": "dft", "known_error": "Its classing of a given order agreed with a second analysis for all 137 antiferromagnets in our tests, so it is as sure as the calculated order and structure."}, "notes": ["These values belong to the calculated collinear order, which may well not be the real one, and another order would have others.", "The values leave out spin–orbit coupling.", "The remaining notes are on the crystal's structure and ground state.", "Nearly all the compounds of Ra from which the hull is built are copies of like elements' compounds, so a missing competing phase is likelier than usual.", "Few compounds of Pa have been made, so a missing competing phase is likelier than usual.", "In our tests on oxides, the gap in r²SCAN with a U missed measured ones by 0.5 eV on average, and was about as often too wide as too narrow.", "r²SCAN+U can choose the wrong magnetic order, or give one to a crystal that really has none.", "With a U, an order of the d orbitals can distort a crystal far more than it really does."], "caution": "The crystal's structure or ground state is in some doubt; see the notes after the results.", "values": {"is_altermagnet": false, "largest_spin_moment_within_a_sphere_μB": 3.38}, "structure": {"cell": {"a": 5.898, "c": 8.987}, "sites": [["Ra", "4d", 0, 0.5, 0.25], ["Mn", "2a", 0, 0, 0], ["Pa", "2b", 0, 0, 0.5], ["O", "4e", 0, 0, 0.2661], ["O", "8h", 0.2343, 0.2343, 0]], "relaxed_in": "r²SCAN+U (U = 1.7 eV on Mn)", "starting_structure": "a guess, made by putting other elements into another crystal's structure, with its cell estimated from like compounds, by learned potentials and a fit to DFT's volumes"}, "ground_state": {"method": "r²SCAN+U", "program": "dft", "energy_above_hull_meV_per_atom": 0, "magnetic_order": "antiferromagnetic"}, "notes_on_the_results": {"notes": ["In the calculated order, spins are opposed in all of the Mn–Mn pairs at 5.90 Å and in half at 6.13 Å. The real crystal's pattern can be another.", "It isn't an altermagnet, since a translation takes one spin's atoms to the other's, which makes the two spins' bands the same at every k-point. None of the orders that were searched is one.", "The remaining notes are on the crystal's structure and ground state.", "The crystal's relaxation began in space group Fm-3m with 10 atoms in the primitive cell, and didn't keep that symmetry.", "In rougher runs, whose k-points may differ, another magnetic order lies only 1.0 meV per Mn above the one that is given, and has a gap in r²SCAN+U that is about 0.3 eV wider."]}}